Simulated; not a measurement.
{"material": "amorphous SiO₂/largely crystalline HfO₂ with an oxide layer of 50% Lu and 50% Pa", "family": "dipole layers between amorphous silica and largely crystalline hafnia", "design": {"dopant": "Lu", "codopant": "Pa", "share": 50}, "added_cations_1e14_per_cm2": {"Lu": 3.63, "Pa": 3.63}, "method": "Learned potentials made this structure. NEP89 quenched the two films, and PET-MAD relaxed them, and then, with every mass set to 25 u, melted the middle of the stack at 5000 K, held it at 3200 K for 4.5 ps, cooled it to 1400 K in 9 ps and then to 100 K, and relaxed it. r²SCAN at 500 eV (PAW, Γ point, dipole correction) then relaxed it for up to 12 steps, towards 0.12 eV/Å. Atoms tagged 0 stayed where the potentials put them, and those tagged 2 moved as one body. The undoped stacks' and crystalline oxides' values were calculated beforehand in the DFT code, with the same PAW files. A threshold shift is the vacuum step of a blank, which is the same stack with a layer of HfO₂, less this stack's.", "check_against_measurements": "This method missed its check: for six elements, differences between mean shifts were 0.32 V off, where 0.25 was allowed and predicting no change gives 0.44. That supports a large change's direction, and not its size. The other quantities are unchecked. No measured shift was compared for Lu. No measured shift was compared for Pa.", "limits": "There is no silicon channel, gate metal or fixed charge, and the layer was put at the interface by hand. The potentials have no explicit long-range electrostatics. PET-MAD's energies favour large dipoles more than r²SCAN's do, so it probably exaggerates differences between layers. The slab's free faces can set its gap. The melt's height is fixed by an assumed volume for each oxide, which the added thickness mostly repeats.", "note": "This is one small glass. Its step scatters from glass to glass by 0.6 to 1.2 V, depending on the layer, so only the mean of many is a prediction. A state's shares are as the DFT code divides it among the atoms, and another division would give other shares.", "zero_of_the_shifts": "The blank only adds HfO₂ to HfO₂, which should shift nothing, yet its vacuum step lies 0.26 ± 0.05 V from that of the stack with no layer, for an unknown cause. So the zero of these shifts is unsure by about that much, and those from the blank were mostly more negative than the measured ones.", "threshold_shift_of_all_cells_V": {"mean": 0.011, "standard_error": 0.061, "cells": 128, "mean_from_the_stack_with_no_layer": 0.276}, "r2SCAN": {"vacuum_step_hafnia_less_silica_eV": -0.64, "slab_gap_eV": 2.692, "highest_filled_state_shares": {"O": 0.95, "Si": 0.0, "Hf": 0.04, "Pa": 0.0, "Lu": 0.0}, "lowest_empty_state_shares": {"O": 0.1, "Si": 0.01, "Hf": 0.0, "Pa": 0.89, "Lu": 0.0}, "threshold_shift_V": -0.59, "largest_force_left_eV_per_angstrom": 0.19, "dopants": {"Lu": {"effective_coordination_number": 5.63, "oxygen_bond_angstrom": 2.217, "share_of_its_oxygens_on_Si": 0.53, "share_of_its_oxygens_on_Hf": 0.53}, "Pa": {"effective_coordination_number": 5.26, "oxygen_bond_angstrom": 2.174, "share_of_its_oxygens_on_Si": 0.39, "share_of_its_oxygens_on_Hf": 0.57}}, "Si_O_Si_bridges": 37, "oxygens_on_one_Si": 22, "O_O_bonds": 0}, "structure_from_the_learned_potentials": {"cell_angstrom": [10.5, 10.5, 30.0], "elements": "O Si O O Si Si O O O O O Si O Si O Si O O Si O O O O Si Si O Si O Si O Si O O O Si Si O O Si O O O Si O Si O Si Si Si O O O Si Si O O O Si O O O O O O O Si O O O O O O O O O Hf Hf O O O O O O O O Hf O O O O O O O Hf O O O O O O Hf Hf O O O O Hf O Hf Hf O O O Hf Hf O O O O Hf O O O Hf O Hf O O O Hf Hf Hf O Hf O Hf O Hf Hf Hf Hf O O Hf O O O Pa O O O Lu O O Lu O O O O O Pa O O O Pa Lu Pa Lu", "tags": "100000110010011000101101101111001010101110010001001100001110001000001010212211122222122112221212211112211111122111121221112122222222221111221111111111111111111111111111", "positions_angstrom": [[8.307, 9.49, 9.898], [5.124, 1.172, 6.484], [5.323, 3.706, 8.822], [8.865, 1.651, 6.187], [7.66, 2.62, 6.706], [10.136, 1.412, 7.157], [0.553, 2.947, 13.505], [3.661, 0.559, 10.595], [8.237, 4.099, 6.453], [4.528, 6.225, 8.828], [10.391, 7.793, 12.94], [8.641, 9.618, 8.314], [7.549, 8.554, 5.462], [4.415, 1.761, 11.409], [3.14, 2.771, 11.775], [0.167, 6.698, 8.848], [8.772, 8.165, 7.612], [3.753, 8.69, 9.289], [2.863, 9.962, 9.646], [9.89, 0.076, 8.035], [6.418, 1.047, 14.775], [4.738, 1.24, 12.855], [0.75, 8.021, 8.052], [9.546, 6.93, 11.81], [10.035, 9.236, 13.768], [2.434, 0.303, 8.348], [7.254, 8.692, 10.865], [8.102, 7.612, 11.707], [2.325, 4.191, 11.384], [3.277, 4.593, 10.183], [5.025, 7.752, 8.872], [9.002, 6.321, 5.643], [5.8, 2.031, 10.606], [10.246, 2.674, 8.185], [6.724, 2.686, 14.636], [6.013, 2.256, 9.019], [8.051, 2.866, 13.704], [3.163, 4.462, 7.425], [0.008, 2.663, 9.882], [2.419, 5.24, 12.614], [1.645, 8.751, 17.647], [3.552, 1.296, 6.104], [1.809, 5.321, 7.122], [10.192, 10.407, 12.652], [9.44, 5.14, 6.672], [1.423, 5.681, 8.675], [2.34, 0.419, 6.738], [1.388, 2.425, 14.838], [8.935, 7.883, 6.003], [7.305, 10.165, 7.589], [1.733, 9.462, 10.688], [2.258, 1.229, 14.153], [4.047, 4.688, 8.817], [1.264, 8.144, 6.503], [5.156, 1.198, 8.122], [0.493, 4.634, 6.402], [6.207, 7.892, 9.94], [2.212, 7.313, 17.111], [9.116, 2.783, 10.702], [9.471, 5.82, 8.149], [0.996, 1.225, 6.332], [10.416, 8.448, 5.599], [9.387, 5.448, 12.369], [2.024, 6.709, 6.256], [6.22, 2.295, 5.994], [6.49, 9.203, 6.541], [7.465, 2.416, 8.31], [5.609, 8.139, 7.397], [10.313, 7.013, 10.38], [2.268, 9.375, 6.215], [0.863, 1.426, 10.457], [5.518, 10.246, 5.806], [4.357, 4.894, 24.488], [0.687, 4.877, 20.899], [6.841, 10.143, 22.72], [8.316, 3.143, 24.107], [1.02, 2.978, 20.207], [8.897, 0.9, 17.197], [4.558, 5.149, 16.349], [1.591, 3.14, 22.721], [4.359, 8.392, 24.484], [6.838, 3.144, 22.725], [9.564, 3.152, 22.52], [4.359, 1.393, 24.485], [1.169, 3.152, 18.236], [5.726, 4.894, 23.015], [4.317, 10.145, 22.528], [2.351, 3.583, 15.46], [8.021, 8.961, 19.68], [1.592, 6.64, 22.724], [1.917, 1.388, 24.535], [9.611, 1.395, 24.473], [6.263, 8.625, 17.662], [0.478, 4.89, 23.006], [7.126, 3.215, 16.156], [7.171, 8.394, 24.536], [1.916, 4.888, 24.536], [5.53, 3.563, 14.047], [3.355, 9.303, 13.093], [9.711, 4.678, 16.679], [9.429, 3.509, 12.523], [0.481, 8.389, 23.004], [4.313, 6.645, 22.529], [3.285, 4.954, 19.794], [5.812, 1.766, 20.806], [0.832, 3.908, 10.74], [4.4, 3.184, 20.271], [6.416, 9.554, 11.931], [5.274, 7.194, 16.11], [0.482, 1.389, 23.003], [7.172, 1.392, 24.535], [7.285, 3.568, 18.874], [2.732, 7.635, 20.035], [4.578, 6.482, 20.281], [2.16, 9.478, 19.538], [1.917, 8.391, 24.535], [5.764, 8.97, 15.114], [6.84, 6.643, 22.725], [1.594, 10.141, 22.718], [6.173, 4.491, 17.496], [7.024, 6.261, 16.591], [5.63, 4.781, 20.976], [9.61, 4.895, 24.481], [7.816, 2.85, 20.61], [9.612, 8.392, 24.476], [8.317, 6.641, 24.108], [4.312, 3.148, 22.53], [9.564, 6.644, 22.519], [7.17, 4.893, 24.538], [3.062, 3.139, 24.114], [8.318, 10.142, 24.105], [5.729, 1.392, 23.013], [9.567, 10.144, 22.519], [3.064, 10.139, 24.111], [6.018, 6.205, 18.866], [7.882, 7.364, 18.259], [0.324, 1.255, 20.992], [0.758, 6.582, 19.924], [3.063, 6.639, 24.114], [5.73, 8.394, 23.013], [9.582, 10.146, 20.368], [0.409, 10.444, 18.867], [8.892, 8.697, 17.094], [5.23, 9.946, 13.43], [4.28, 6.818, 14.333], [1.879, 6.85, 15.625], [0.414, 1.736, 15.929], [5.997, 10.072, 19.612], [6.347, 0.677, 17.919], [5.519, 8.323, 20.806], [8.077, 0.956, 20.337], [2.798, 4.325, 17.581], [8.692, 9.49, 14.599], [3.797, 7.48, 17.378], [2.28, 7.511, 13.725], [3.916, 10.227, 19.241], [0.454, 8.531, 20.763], [1.581, 6.151, 18.08], [9.537, 3.084, 19.628], [2.799, 2.119, 20.29], [9.427, 2.996, 17.354], [0.85, 9.248, 14.721], [9.475, 6.564, 19.136], [4.641, 3.341, 18.249], [7.327, 10.136, 16.3], [0.131, 10.069, 16.725], [1.7, 0.453, 12.26], [3.866, 4.686, 14.322]]}, "structure_after_r2SCAN": {"cell_angstrom": [10.5, 10.5, 30.0], "elements": "O Si O O Si Si O O O O O Si O Si O Si O O Si O O O O Si Si O Si O Si O Si O O O Si Si O O Si O O O Si O Si O Si Si Si O O O Si Si O O O Si O O O O O O O Si O O O O O O O O O Hf Hf O O O O O O O O Hf O O O O O O O Hf O O O O O O Hf Hf O O O O Hf O Hf Hf O O O Hf Hf O O O O Hf O O O Hf O Hf O O O Hf Hf Hf O Hf O Hf O Hf Hf Hf Hf O O Hf O O O Pa O O O Lu O O Lu O O O O O Pa O O O Pa Lu Pa Lu", "tags": "100000110010011000101101101111001010101110010001001100001110001000001010212211122222122112221212211112211111122111121221112122222222221111221111111111111111111111111111", "positions_angstrom": [[8.316, 9.457, 9.9], [5.124, 1.172, 6.484], [5.323, 3.706, 8.822], [8.865, 1.651, 6.187], [7.66, 2.62, 6.706], [10.136, 1.412, 7.157], [0.25, 2.5, 13.445], [3.556, 0.507, 10.563], [8.237, 4.099, 6.453], [4.528, 6.225, 8.828], [10.318, 7.435, 12.951], [8.641, 9.618, 8.314], [7.549, 8.554, 5.462], [4.345, 1.655, 11.405], [3.102, 2.697, 11.791], [0.167, 6.698, 8.848], [8.772, 8.165, 7.612], [3.753, 8.69, 9.289], [2.81, 9.91, 9.609], [9.89, 0.076, 8.035], [6.188, 0.584, 14.718], [4.574, 0.966, 12.794], [0.75, 8.021, 8.052], [9.46, 6.684, 11.77], [10.034, 8.892, 13.74], [2.434, 0.303, 8.348], [7.277, 8.629, 10.86], [8.075, 7.482, 11.66], [2.274, 4.078, 11.305], [3.298, 4.554, 10.194], [5.025, 7.752, 8.872], [9.002, 6.321, 5.643], [5.724, 1.977, 10.6], [10.246, 2.674, 8.185], [6.441, 2.246, 14.61], [6.013, 2.256, 9.019], [7.683, 2.498, 13.582], [3.163, 4.462, 7.425], [-0.022, 2.556, 9.892], [2.225, 5.071, 12.571], [1.229, 8.092, 17.516], [3.552, 1.296, 6.104], [1.809, 5.321, 7.122], [10.184, 10.032, 12.597], [9.44, 5.14, 6.672], [1.423, 5.681, 8.675], [2.34, 0.419, 6.738], [1.056, 1.998, 14.803], [8.935, 7.883, 6.003], [7.305, 10.165, 7.589], [1.67, 9.335, 10.59], [2.07, 0.917, 14.105], [4.047, 4.688, 8.817], [1.264, 8.144, 6.503], [5.156, 1.198, 8.122], [0.493, 4.634, 6.402], [6.21, 7.879, 9.922], [1.924, 6.748, 16.884], [9.073, 2.63, 10.71], [9.471, 5.82, 8.149], [0.996, 1.225, 6.332], [10.416, 8.448, 5.599], [9.2, 5.182, 12.242], [2.024, 6.709, 6.256], [6.22, 2.295, 5.994], [6.49, 9.203, 6.541], [7.465, 2.416, 8.31], [5.609, 8.139, 7.397], [10.297, 6.905, 10.39], [2.268, 9.375, 6.215], [0.805, 1.303, 10.481], [5.518, 10.246, 5.806], [3.876, 4.117, 24.362], [0.184, 4.134, 20.771], [6.36, 9.366, 22.594], [7.835, 2.367, 23.981], [0.556, 2.241, 20.109], [8.564, 0.353, 17.033], [4.18, 4.693, 16.362], [1.111, 2.363, 22.596], [3.878, 7.615, 24.359], [6.358, 2.368, 22.599], [9.083, 2.375, 22.394], [3.879, 0.616, 24.359], [0.687, 2.7, 18.159], [5.246, 4.117, 22.889], [3.836, 9.368, 22.402], [2.004, 3.153, 15.418], [7.648, 8.173, 19.638], [1.111, 5.863, 22.598], [1.436, 0.611, 24.409], [9.13, 0.618, 24.348], [6.019, 8.024, 17.538], [-0.003, 4.114, 22.881], [6.869, 2.675, 16.144], [6.69, 7.618, 24.41], [1.435, 4.111, 24.411], [5.209, 3.141, 14.149], [3.268, 9.038, 12.972], [9.514, 3.824, 15.98], [9.148, 3.251, 12.576], [0.0, 7.612, 22.878], [3.832, 5.869, 22.403], [2.767, 4.25, 19.762], [5.357, 1.024, 20.659], [0.843, 3.803, 10.587], [3.935, 2.458, 20.165], [6.44, 9.467, 11.944], [5.05, 6.694, 16.055], [0.001, 0.613, 22.878], [6.691, 0.616, 24.409], [6.941, 3.045, 18.85], [2.378, 6.942, 19.898], [4.155, 5.771, 20.212], [1.769, 8.785, 19.387], [1.436, 7.614, 24.409], [5.66, 8.478, 14.973], [6.36, 5.866, 22.599], [1.113, 9.364, 22.593], [5.782, 3.921, 17.475], [6.771, 5.618, 16.566], [5.166, 4.036, 20.852], [9.129, 4.119, 24.355], [7.388, 2.083, 20.5], [9.131, 7.615, 24.35], [7.836, 5.865, 23.982], [3.831, 2.372, 22.404], [9.083, 5.867, 22.394], [6.689, 4.116, 24.412], [2.581, 2.362, 23.988], [7.837, 9.365, 23.979], [5.248, 0.616, 22.887], [9.086, 9.367, 22.394], [2.583, 9.362, 23.985], [5.522, 5.579, 18.75], [7.678, 6.739, 18.123], [-0.113, 0.502, 20.895], [0.525, 5.808, 19.76], [2.583, 5.862, 23.988], [5.249, 7.617, 22.887], [9.205, 9.402, 20.242], [0.029, 9.775, 18.766], [8.61, 8.122, 17.043], [5.131, 9.676, 13.384], [4.122, 6.375, 14.263], [1.624, 6.292, 15.39], [0.164, 1.204, 15.883], [5.622, 9.35, 19.564], [6.019, 0.022, 17.923], [5.095, 7.585, 20.715], [7.63, 0.163, 20.266], [2.448, 3.685, 17.505], [8.781, 9.178, 14.696], [3.472, 7.155, 17.095], [2.198, 7.184, 13.61], [3.562, 9.482, 19.133], [0.064, 7.758, 20.595], [1.393, 5.549, 17.866], [9.111, 2.178, 19.454], [2.333, 1.379, 20.053], [9.113, 2.508, 17.223], [0.879, 8.885, 14.652], [9.274, 5.804, 18.844], [4.27, 2.71, 18.172], [7.053, 9.6, 16.284], [-0.171, 9.532, 16.573], [1.642, 0.207, 12.214], [3.525, 4.291, 14.319]]}, "run_times": ["melt and quench of 2 cells with the learned potential PET-MAD, 64 runs (168 atoms): 2,762 to 5,632 s each on 4 vCPUs (AMD EPYC, Intel Xeon).", "r²SCAN relaxation, 128 runs (168 atoms): 359 to 2,607 s each on 16 vCPUs (AMD EPYC, Intel Xeon).", "HSE06 single point, 4 runs (168 atoms): 468 to 1,078 s each on 16 vCPUs (AMD EPYC, Intel Xeon)."]}